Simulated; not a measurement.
{"fragment": "SiH2I", "formula": "SiH2I", "covered_by": "Si*, 12 in the cell, or 7.6 a nm²", "face": "IrSi(011)", "about": "Part of a network of reactions for the thermal atomic layer deposition of IrSi on itself. The slab was cut from the crystal at rev-vdW-DF2's lattice (a = 5.556, b = 3.295, c = 6.265 Å), and is 7.4 Å thick, with its lowest 50% of atoms held and Si outermost. In rev-vdW-DF2 it had the lowest surface energy, by only 1 to 3%, of 38 endings of 9 low-index faces that aren't polar, each in its smallest cell, at chemical potentials midway between those of the film's equilibria with its two neighbouring solids. In rev-vdW-DF2's tests of this slab with Cl, CO and an adatom, a finer k-mesh than the energies' moved an energy of adsorption by up to 0.03 eV (1.6%), and more held layers by 0.07 eV (4.1%), where the percentages are of those energies' mean size.", "method": "Plane-wave PAW DFT in our DFT code. rev-vdW-DF2 made the structures and vibrations, from starts that learned potentials proposed, and r²SCAN+rVV10, optB88-vdW and RPBE are single points on those structures. optB88-vdW is close kin to rev-vdW-DF2, so their agreement shows little. RPBE has no dispersion, so it binds large fragments too weakly, to the slab and to each other. A star marks what is adsorbed. Energies are electronic, with no zero-point energy unless they say so. PET-MAD ran with D3 dispersion. The slab is Ir48Si48, with its lowest 48 atoms held, in a cell of 1.57 nm² by 25 Å, with a dipole correction. Its k-mesh is 2×2 shifted for structures and 2×2 shifted for energies, which are extrapolated from a Gaussian smearing of 0.2 eV. Each energy had a search for lower electronic states. rev-vdW-DF2's also tested for a magnet, and the other methods have spin only where it found one. In a bond or a structure the slab's atoms are marked (s) and the layer's (l), and z is from the slab's highest atom under the layer alone. Atoms count as bonded within 1.22 times the sum of their covalent radii plus 0.1 Å, and hollows of different stacking aren't told apart. Wavenumbers are with the slab held still, so by the reduced mass the stretch of a bond to one of its atoms is too low, by up to about half where that atom is much the lighter. The layer is held still too, so the stretch of a heavy atom's bond to one of its light atoms can be several times too low. The layer serves as the surface. Its atoms stay near their places in the lowest arrangement found in which all touch the slab, and none of the slab's moves by over about 1.8 Å. Each energy is taken against that layer alone. Whatever the equation names is added to the whole layer. Whether such a layer would form, or last at a process's temperature, isn't tested here.", "the_layer_alone_in_rev-vdW-DF2": {"copies_by_their_bonds": {"Si to 2 Ir and 1 Si": 8, "Si to 2 Ir": 4}, "contacts_of_bonding_length_between_copies": {"Si–Si": 12}}, "known_errors": ["Against 9 binding energies of H, O and small molecules on Ru, Rh and Ir, derived from measurements, the mean absolute error was 0.33 eV (29% of the mean size) in rev-vdW-DF2, 0.49 (43%) in r²SCAN+rVV10, 0.33 (29%) in optB88-vdW and 0.29 (25%) in RPBE. In rev-vdW-DF2, all of them were too strong. RPBE's error is mostly that of NH₃ and two alkanes, which it binds too weakly or not at all. In rev-vdW-DF2, 7 differences between them of over 0.2 eV (0.61 on average) were 25% off, and 100% had the right sign. So rev-vdW-DF2 missed our pass mark (0.2 eV and 25%, with differences under 50% off and 85% right in sign). Trends between faces are barely tested. No measured case had a halogen, a precursor or a large ligand, or was on Mo or a compound.", "That check is of clean faces. Among spectators only two values were checked, water's binding among O on Ru and CO's barrier to burning among O on Rh (with 0.44 of a layer, against the measured 0.5), and the mean absolute error was 0.18 eV (20% of the mean size) in rev-vdW-DF2, 0.33 (37%) in r²SCAN+rVV10, 0.18 (21%) in optB88-vdW and 0.27 (30%) in RPBE. These are too few for a pass.", "A lower arrangement may exist. A fragment that is no step's reactant has seldom had such a start.", "Of 161 random states and tops on covered faces, a search twice as long from another seed found one lower by over 0.1 eV for 29 (18%), by 1.12 eV at most, and only a higher one for 25. It found one for 1 of the 2 that had none.", "In 14 random cases with no spin in the narrower cells, VASP's r²SCAN+rVV10 gave the saddles' heights over their two ends within 0.008 eV of this program's on average (1.0% of their mean size), and 0.04 eV at worst."], "search": "The learned potential PET-MAD relaxed 40 starts, and then 16 changes to the lowest. Another learned potential relaxed the lowest again, with more starts. DFT relaxed 5 of the proposed structures.", "reaction": "SiH4(g) + HI(g) → SiH2I* + 1.5 H2(g)", "its_energy_eV": {"covered": {"rev-vdW-DF2": -1.59, "r²SCAN+rVV10": -1.71, "optB88-vdW": -1.65, "RPBE": -0.87, "range": "0.84 eV, 58% of their mean size (0.12 eV without RPBE)", "signs": "agree"}, "clean": {"rev-vdW-DF2": -2.59, "r²SCAN+rVV10": -2.89, "optB88-vdW": -2.45, "RPBE": -1.75}}, "rise_from_the_clean_face_eV": {"rev-vdW-DF2": 1.0, "r²SCAN+rVV10": 1.18, "optB88-vdW": 0.8, "RPBE": 0.88, "range": "0.38 eV, 39% of their mean size (0.38 eV without RPBE)", "signs": "agree"}, "in_rev-vdW-DF2": {"bonded": "Si to 1 Si", "bonded_on_the_clean_face": "Si to 2 Ir; H to 1 Ir; I to 1 Si", "bonds_to_the_slab_Å": {"Si1–Si(l)": [2.33]}, "own_bonds_Å": {"Si1–H2": 1.49, "Si1–H3": 1.49, "Si1–I4": 2.51}, "bader_charge_e": -0.0, "bader_charges_e": {"Si1": 1.75, "H2": -0.63, "H3": -0.63, "I4": -0.49}, "work_function_eV": {"the_layer_alone": 4.72, "with_it": 4.65}, "wavenumbers_cm-1": "18 29 60 84 287 311 422 593 673 870 2141 2168", "structure_Å": "Si1 0.00 0.00 3.17; H2 -1.24 -0.80 3.40; H3 1.05 -0.32 4.19; I4 -0.64 2.40 3.48; Si(l) 0.78 -0.03 0.98"}, "doubts": ["Some of these results are doubtful; see the notes after them."], "notes_on_the_results": {"doubts": ["In rev-vdW-DF2 1 of 4 starts of SiH2I* on the clean face didn't stay as they were. The lowest of those became SiH2* + I*, 0.14 eV below the given state, which may be short-lived."]}, "run_times": ["a search for a fragment's layers with the learned potential PET-MAD (132 atoms): 5,184 s on 16 vCPUs (AMD EPYC).", "anneals by molecular dynamics, and relaxations with a learned potential, and not DFT (108 atoms): 85 s on one shared H100.", "relaxations with a learned potential, and not DFT, 2 runs (108 to 112 atoms): 2 to 13 s each on one shared H100.", "rev-vdW-DF2 relaxation of a slab in our DFT code, 10 runs (108 to 112 atoms): 117 to 363 s each on 16 vCPUs (AMD EPYC, Intel Xeon).", "rev-vdW-DF2 single point on a slab in our DFT code, with a search for lower electronic states, 4 runs (108 to 112 atoms): 108 to 373 s each on 16 vCPUs (AMD EPYC, Intel Xeon).", "a search for a fragment's poses with the learned potential PET-MAD (112 atoms): 229 s on 16 vCPUs (AMD EPYC).", "r²SCAN+rVV10 single point on a slab in our DFT code, with a search for lower electronic states, 2 runs (108 to 112 atoms): 137 to 165 s each on 16 vCPUs (AMD EPYC).", "optB88-vdW single point on a slab in our DFT code, with a search for lower electronic states, 2 runs (108 to 112 atoms): 44 to 50 s each on 16 vCPUs (AMD EPYC).", "RPBE single point on a slab in our DFT code, with a search for lower electronic states, 2 runs (108 to 112 atoms): 27 to 56 s each on 16 vCPUs (AMD EPYC).", "rev-vdW-DF2 force constants of an adsorbate by finite differences in our DFT code (112 atoms): 1,002 s on 16 vCPUs (Intel Xeon)."]}